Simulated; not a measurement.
{"material": "amorphous SiO₂/largely crystalline HfO₂ with an oxide layer of 50% Ga and 50% Po", "family": "dipole layers between amorphous silica and largely crystalline hafnia", "design": {"dopant": "Ga", "codopant": "Po", "share": 50}, "added_cations_1e14_per_cm2": {"Ga": 3.63, "Po": 3.63}, "method": "Learned potentials made this structure. NEP89 quenched the two films, and PET-MAD relaxed them, and then, with every mass set to 25 u, melted the middle of the stack at 5000 K, held it at 3200 K for 4.5 ps, cooled it to 1400 K in 9 ps and then to 100 K, and relaxed it. r²SCAN at 500 eV (PAW, Γ point, dipole correction) then relaxed it for up to 12 steps, towards 0.12 eV/Å. Atoms tagged 0 stayed where the potentials put them, and those tagged 2 moved as one body. The undoped stacks' and crystalline oxides' values were calculated beforehand in the DFT code, with the same PAW files. A threshold shift is the vacuum step of a blank, which is the same stack with a layer of HfO₂, less this stack's.", "check_against_measurements": "This method missed its check: for six elements, differences between mean shifts were 0.32 V off, where 0.25 was allowed and predicting no change gives 0.44. That supports a large change's direction, and not its size. The other quantities are unchecked. No measured shift was compared for Ga. No measured shift was compared for Po.", "limits": "There is no silicon channel, gate metal or fixed charge, and the layer was put at the interface by hand. The potentials have no explicit long-range electrostatics. PET-MAD's energies favour large dipoles more than r²SCAN's do, so it probably exaggerates differences between layers. The slab's free faces can set its gap. The melt's height is fixed by an assumed volume for each oxide, which the added thickness mostly repeats.", "note": "This is one small glass. Its step scatters from glass to glass by 0.6 to 1.2 V, depending on the layer, so only the mean of many is a prediction. A state's shares are as the DFT code divides it among the atoms, and another division would give other shares.", "zero_of_the_shifts": "The blank only adds HfO₂ to HfO₂, which should shift nothing, yet its vacuum step lies 0.26 ± 0.05 V from that of the stack with no layer, for an unknown cause. So the zero of these shifts is unsure by about that much, and those from the blank were mostly more negative than the measured ones.", "threshold_shift_of_all_cells_V": {"mean": -0.516, "standard_error": 0.066, "cells": 127, "mean_from_the_stack_with_no_layer": -0.252}, "r2SCAN": {"vacuum_step_hafnia_less_silica_eV": -1.58, "slab_gap_eV": 3.491, "highest_filled_state_shares": {"Si": 0.04, "O": 0.94, "Hf": 0.0, "Ga": 0.01, "Po": 0.0}, "lowest_empty_state_shares": {"Si": 0.01, "O": 0.46, "Hf": 0.05, "Ga": 0.0, "Po": 0.48}, "threshold_shift_V": 0.161, "largest_force_left_eV_per_angstrom": 0.093, "dopants": {"Ga": {"effective_coordination_number": 4.72, "oxygen_bond_angstrom": 1.92, "share_of_its_oxygens_on_Si": 0.26, "share_of_its_oxygens_on_Hf": 0.74}, "Po": {"effective_coordination_number": 3.4, "oxygen_bond_angstrom": 2.053, "share_of_its_oxygens_on_Si": 0.31, "share_of_its_oxygens_on_Hf": 0.46}}, "Si_O_Si_bridges": 42, "oxygens_on_one_Si": 13, "O_O_bonds": 0}, "structure_from_the_learned_potentials": {"cell_angstrom": [10.5, 10.5, 29.0], "elements": "Si O O Si Si Si Si O O Si Si O Si O O O O O O Si O O Si O O O O Si O Si O Si O O O O O O Si O O O Si O Si O Si Si O Si O Si Si O O Si O O O O O O O Si O Si O O O O O O O O O Hf Hf Hf O O O Hf O Hf O Hf O Hf Hf Hf O O O Hf O O Hf Hf O O Hf Hf O O O Hf O O Hf O O Hf O O O O O Hf Hf O O Hf O O Hf O O Hf Hf O O O O O O O O O O O Hf O O O O O O O O Ga Ga Po O O O O O Po O O Po O Ga O Ga Po", "tags": "0001100000110101011101100110010111110111010011111000110111100100101010101212122222122221221121121121212111221112112121221122122221112112112111221111111111111111111111", "positions_angstrom": [[0.76, 0.581, 5.838], [4.452, 4.374, 8.004], [8.65, 3.185, 6.728], [4.091, 2.382, 10.969], [9.306, 3.738, 10.389], [4.683, 7.5, 6.538], [5.706, 1.906, 5.931], [0.191, 9.733, 6.545], [2.17, 0.05, 5.186], [8.631, 1.666, 6.138], [6.033, 6.816, 10.428], [4.431, 7.108, 10.288], [9.533, 9.768, 7.688], [2.08, 0.075, 14.653], [4.379, 6.017, 5.925], [2.782, 3.133, 14.774], [1.183, 1.844, 6.764], [5.706, 10.134, 9.364], [6.355, 1.635, 17.09], [0.458, 1.558, 11.562], [5.341, 3.475, 5.666], [0.799, 8.499, 16.486], [7.622, 0.771, 16.613], [3.704, 10.429, 7.441], [3.813, 7.754, 7.894], [5.639, 10.388, 12.053], [10.053, 2.296, 10.436], [9.352, 4.511, 7.331], [2.787, 3.875, 6.028], [5.932, 1.669, 18.75], [4.206, 8.718, 5.548], [6.67, 3.938, 11.589], [5.424, 0.033, 18.657], [8.476, 8.984, 13.178], [3.37, 9.205, 12.627], [8.002, 10.235, 10.877], [7.197, 1.58, 5.388], [6.534, 8.172, 11.138], [3.169, 4.383, 9.096], [7.702, 3.526, 10.42], [8.646, 0.603, 7.381], [3.449, 3.845, 10.597], [1.56, 3.396, 6.975], [2.054, 3.38, 8.52], [3.17, 7.339, 9.304], [3.529, 1.387, 12.107], [0.878, 9.486, 10.233], [4.205, 0.089, 12.811], [2.081, 8.428, 9.865], [7.62, 7.162, 7.686], [9.89, 1.242, 5.145], [4.726, 0.668, 8.471], [6.441, 9.766, 10.799], [1.273, 2.656, 12.363], [8.622, 8.436, 7.684], [9.145, 9.798, 11.976], [6.966, 6.7, 9.103], [3.992, 1.56, 9.574], [7.37, 0.021, 15.183], [9.582, 4.357, 8.927], [0.354, 4.46, 6.696], [10.415, 9.829, 9.004], [4.675, 0.869, 5.211], [4.265, 4.461, 6.38], [1.381, 0.416, 10.805], [3.661, 10.243, 5.816], [2.497, 5.869, 9.176], [8.454, 5.859, 7.102], [10.149, 6.928, 18.434], [5.608, 1.663, 7.548], [9.921, 0.646, 12.503], [6.298, 7.531, 6.8], [4.91, 5.174, 20.184], [6.559, 1.628, 23.852], [4.875, 1.664, 20.214], [5.121, 1.626, 22.327], [3.765, 7.866, 16.789], [10.377, 5.122, 22.322], [6.233, 10.375, 22.04], [9.004, 5.121, 23.791], [3.708, 6.882, 21.847], [10.371, 1.626, 22.324], [5.227, 3.24, 18.484], [5.119, 8.628, 22.332], [3.706, 10.38, 21.844], [7.706, 10.375, 23.425], [8.966, 3.366, 21.839], [0.99, 5.114, 18.554], [7.709, 6.874, 23.425], [7.71, 3.371, 23.423], [0.688, 8.168, 13.996], [2.253, 3.549, 18.153], [3.748, 8.632, 23.804], [3.521, 3.352, 19.692], [7.284, 3.863, 13.067], [8.959, 6.876, 21.84], [3.665, 10.209, 19.687], [8.907, 10.434, 19.658], [1.307, 8.627, 23.852], [10.149, 5.006, 20.152], [2.456, 6.876, 23.429], [8.774, 3.443, 19.685], [6.242, 3.375, 22.031], [8.896, 1.728, 16.371], [8.852, 5.433, 14.899], [6.233, 5.197, 18.544], [0.993, 3.374, 22.032], [6.565, 5.122, 23.852], [10.367, 6.723, 15.33], [5.544, 2.806, 11.478], [7.623, 8.842, 19.907], [2.458, 3.374, 23.426], [1.21, 1.337, 16.636], [0.067, 10.423, 18.416], [0.986, 6.876, 22.039], [4.891, 8.454, 20.058], [0.984, 10.377, 22.038], [8.635, 7.0, 19.752], [2.454, 10.377, 23.428], [9.0, 8.626, 23.795], [3.363, 7.36, 14.936], [3.544, 6.819, 19.767], [3.749, 1.627, 23.801], [3.715, 3.373, 21.843], [9.326, 3.746, 16.333], [6.234, 6.877, 22.041], [1.313, 5.124, 23.852], [10.37, 8.627, 22.324], [5.126, 5.124, 22.328], [7.459, 1.755, 19.482], [6.148, 5.478, 11.312], [10.076, 8.688, 20.214], [8.956, 10.377, 21.838], [2.204, 6.868, 18.085], [10.229, 3.266, 18.193], [6.56, 8.625, 23.855], [7.936, 10.123, 17.752], [2.329, 8.591, 20.086], [1.307, 1.63, 23.853], [4.618, 6.41, 17.946], [0.946, 8.543, 18.602], [2.386, 5.146, 20.077], [3.753, 5.125, 23.797], [9.0, 1.621, 23.798], [0.325, 5.178, 16.568], [1.154, 5.605, 13.97], [3.017, 9.448, 17.794], [7.849, 4.164, 17.695], [9.708, 4.654, 11.68], [6.445, 8.851, 18.408], [1.3, 3.701, 13.844], [3.268, 1.444, 15.718], [7.59, 5.126, 20.056], [8.793, 8.045, 15.71], [10.332, 8.853, 11.323], [5.639, 8.581, 16.655], [4.564, 0.474, 14.348], [0.272, 10.266, 15.503], [2.446, 1.407, 19.507], [7.158, 6.998, 18.323], [7.151, 8.587, 14.736], [10.023, 1.705, 20.184], [8.984, 4.364, 13.339], [10.076, 3.254, 14.438], [0.9, 1.707, 18.498], [2.367, 7.417, 13.178]]}, "structure_after_r2SCAN": {"cell_angstrom": [10.5, 10.5, 29.0], "elements": "Si O O Si Si Si Si O O Si Si O Si O O O O O O Si O O Si O O O O Si O Si O Si O O O O O O Si O O O Si O Si O Si Si O Si O Si Si O O Si O O O O O O O Si O Si O O O O O O O O O Hf Hf Hf O O O Hf O Hf O Hf O Hf Hf Hf O O O Hf O O Hf Hf O O Hf Hf O O O Hf O O Hf O O Hf O O O O O Hf Hf O O Hf O O Hf O O Hf Hf O O O O O O O O O O O Hf O O O O O O O O Ga Ga Po O O O O O Po O O Po O Ga O Ga Po", "tags": "0001100000110101011101100110010111110111010011111000110111100100101010101212122222122221221121121121212111221112112121221122122221112112112111221111111111111111111111", "positions_angstrom": [[0.76, 0.581, 5.838], [4.452, 4.374, 8.004], [8.65, 3.185, 6.728], [4.144, 2.432, 10.98], [9.345, 3.748, 10.392], [4.683, 7.5, 6.538], [5.706, 1.906, 5.931], [0.191, 9.733, 6.545], [2.17, 0.05, 5.186], [8.631, 1.666, 6.138], [6.043, 6.849, 10.434], [4.43, 7.068, 10.283], [9.533, 9.768, 7.688], [2.222, 0.234, 14.649], [4.379, 6.017, 5.925], [2.943, 3.242, 14.65], [1.183, 1.844, 6.764], [5.722, 10.123, 9.323], [6.564, 1.756, 17.028], [0.486, 1.549, 11.551], [5.341, 3.475, 5.666], [1.102, 8.624, 16.42], [7.835, 0.887, 16.576], [3.704, 10.429, 7.441], [3.813, 7.754, 7.894], [5.743, 10.523, 11.987], [10.08, 2.303, 10.436], [9.352, 4.511, 7.331], [2.787, 3.875, 6.028], [6.17, 1.816, 18.692], [4.206, 8.718, 5.548], [6.722, 4.002, 11.641], [5.654, 0.184, 18.627], [8.506, 8.943, 13.122], [3.523, 9.282, 12.616], [8.062, 10.194, 10.806], [7.197, 1.58, 5.388], [6.485, 8.218, 11.15], [3.168, 4.389, 9.084], [7.743, 3.545, 10.483], [8.646, 0.603, 7.381], [3.47, 3.872, 10.585], [1.56, 3.396, 6.975], [2.054, 3.38, 8.52], [3.176, 7.325, 9.294], [3.576, 1.454, 12.126], [0.901, 9.481, 10.216], [4.33, 0.177, 12.784], [2.115, 8.424, 9.881], [7.62, 7.162, 7.686], [9.89, 1.242, 5.145], [4.726, 0.668, 8.471], [6.481, 9.799, 10.754], [1.313, 2.64, 12.348], [8.622, 8.436, 7.684], [9.184, 9.781, 11.938], [6.981, 6.733, 9.117], [4.053, 1.576, 9.603], [7.631, 0.104, 15.153], [9.582, 4.357, 8.927], [0.354, 4.46, 6.696], [10.434, 9.831, 8.994], [4.675, 0.869, 5.211], [4.265, 4.461, 6.38], [1.41, 0.407, 10.794], [3.661, 10.243, 5.816], [2.483, 5.869, 9.158], [8.454, 5.859, 7.102], [10.396, 7.061, 18.38], [5.608, 1.663, 7.548], [9.944, 0.634, 12.477], [6.298, 7.531, 6.8], [5.154, 5.297, 20.124], [6.826, 1.76, 23.786], [5.124, 1.827, 20.154], [5.388, 1.759, 22.261], [3.964, 7.981, 16.732], [10.644, 5.254, 22.256], [6.5, 10.508, 21.974], [9.271, 5.253, 23.725], [3.975, 7.014, 21.781], [10.638, 1.758, 22.258], [5.453, 3.379, 18.41], [5.386, 8.76, 22.266], [3.973, 10.512, 21.778], [7.974, 10.507, 23.359], [9.233, 3.499, 21.773], [1.223, 5.246, 18.487], [7.976, 7.007, 23.359], [7.977, 3.504, 23.357], [0.916, 8.251, 13.91], [2.47, 3.649, 18.121], [4.015, 8.764, 23.738], [3.774, 3.497, 19.639], [7.368, 3.982, 13.112], [9.226, 7.009, 21.774], [3.892, 10.354, 19.622], [9.147, 10.548, 19.582], [1.574, 8.759, 23.786], [10.392, 5.145, 20.087], [2.724, 7.009, 23.363], [9.008, 3.586, 19.641], [6.509, 3.507, 21.965], [9.116, 1.846, 16.36], [9.035, 5.605, 14.826], [6.467, 5.34, 18.48], [1.26, 3.506, 21.966], [6.832, 5.255, 23.786], [10.588, 6.844, 15.24], [5.564, 2.902, 11.546], [7.881, 8.97, 19.893], [2.725, 3.507, 23.36], [1.428, 1.541, 16.616], [0.289, 10.534, 18.264], [1.253, 7.009, 21.973], [5.17, 8.571, 19.939], [1.251, 10.51, 21.972], [8.888, 7.128, 19.698], [2.721, 10.51, 23.362], [9.267, 8.759, 23.729], [3.617, 7.441, 14.873], [3.786, 6.938, 19.709], [4.016, 1.759, 23.735], [3.982, 3.505, 21.777], [9.532, 3.877, 16.291], [6.501, 7.01, 21.975], [1.58, 5.256, 23.786], [10.638, 8.76, 22.258], [5.393, 5.256, 22.262], [7.702, 1.908, 19.419], [6.205, 5.535, 11.34], [10.339, 8.842, 20.139], [9.223, 10.51, 21.772], [2.446, 6.998, 18.025], [10.442, 3.421, 18.137], [6.827, 8.758, 23.789], [8.148, 10.252, 17.727], [2.591, 8.712, 20.034], [1.574, 1.762, 23.787], [4.841, 6.519, 17.883], [1.204, 8.662, 18.542], [2.622, 5.285, 20.01], [4.02, 5.258, 23.731], [9.267, 1.754, 23.732], [0.534, 5.315, 16.504], [1.337, 5.672, 13.884], [3.241, 9.587, 17.747], [8.055, 4.316, 17.608], [9.795, 4.699, 11.639], [6.61, 8.956, 18.456], [1.421, 3.782, 13.747], [3.455, 1.6, 15.61], [7.828, 5.247, 19.996], [9.057, 8.199, 15.702], [10.369, 8.832, 11.298], [5.839, 8.705, 16.665], [4.734, 0.573, 14.314], [0.479, 10.442, 15.629], [2.681, 1.525, 19.472], [7.39, 7.136, 18.295], [7.364, 8.666, 14.802], [10.302, 1.823, 20.091], [9.089, 4.479, 13.307], [10.199, 3.372, 14.392], [1.125, 1.865, 18.482], [2.585, 7.499, 13.142]]}, "run_times": ["melt and quench of 2 cells with the learned potential PET-MAD, 64 runs (166 atoms): 2,006 to 6,921 s each on 4 vCPUs (AMD EPYC, Intel Xeon).", "r²SCAN relaxation, 128 runs (166 atoms): 451 to 1,874 s each on 16 vCPUs (AMD EPYC, Intel Xeon).", "HSE06 single point, 4 runs (166 atoms): 658 to 1,834 s each on 16 vCPUs (AMD EPYC, Intel Xeon)."]}